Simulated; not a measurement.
{"property": "capture of carriers at a defect's level", "host": "wurtzite GaN", "formula": "GaN", "space_group": "P6_3mc", "defect": "As on a site of N next to a vacancy of Ga", "symbol": "As_N–v_Ga", "level": "(-1/-2)", "series": ["Capture at the levels of As_N–v_Ga in wurtzite GaN", "Capture at the (-1/-2) level of As_N in wurtzite GaN, alone and with a neighbouring defect", "Capture at the (-1/-2) level of v_Ga in wurtzite GaN, alone and with a neighbouring defect"], "method": "Every value is calculated by DFT, and not measured, in our plane-wave PAW DFT code. Each is under its method's name: the screened hybrid HSE06; DD-r²SCAN, which is r²SCAN with a share of 1/ε∞ = 0.184 of unscreened exact exchange; the middle-range hybrid HISS; or plain r²SCAN, whose gap is too narrow. The cell has 156 sites, on r²SCAN's lattice, with one mean-value k-point and smooth cutoffs centred on 480 eV (HSE06 and HISS) and 510 eV (DD-r²SCAN and r²SCAN). Each charge's start came from a search of many sites, shapes and spins in r²SCAN and HSE06, on an earlier build. HSE06 relaxed those starts. To find two states that a downhill path joins, one charge's structure is then given the other charge and relaxed. Each method relaxed both states at those spins, and followed each along the line through the minima, with closed shells kept unpolarised. Lower electronic states were searched for at both minima's structures, and not at the other points. The points take a looser SCF tolerance than the default, which moved a test's energy by under 0.2 meV. Where the carrier leaves its orbital on the defect, the difference of the two curves is extended as a straight line. Levels have Kumagai and Oba's correction (Phys. Rev. B 89, 195205), and count from that method's own band edges. The ions beyond the cell are added, as a second vibration that a point charge displaces, to the relaxation energies, Huang–Rhys factors, light, barriers and cross-sections. Cross-sections follow Alkauskas, Yan and Van de Walle (Phys. Rev. B 90, 075202), on each method's anharmonic curves. All take HSE06's electron–phonon coupling with the bands within 26 meV of the edge, uncorrected for the cell's charge, and a point charge's Sommerfeld factor at HSE06's harmonic mean mass. That analysis is by our own code. There is no spin–orbit coupling, dispersion term, vibrational entropy or narrowing of the gap by vibrations.", "lab_check": {"result": "This kind missed most of the marks that were set before it was compared with measurements. Only its levels passed. The figures are HSE06's, mostly for Si, Ge and GaN, and no gate oxide or silicon nitride was checked.", "levels": "Passed in HSE06 and DD-r²SCAN, and missed in the other two. 55 of 57 were found, and missed by 0.13 eV on average (10% of the gap), and by up to 0.67. DD-r²SCAN's missed by 0.13, HISS's by 0.18 and r²SCAN's by 0.28. Differences within a host missed by 0.14 eV, which is 90% of their mean size, though those over 0.2 eV had the right sign in 93% of pairs. The only three in oxides (Ga₂O₃ and ZnO) were all about 0.4 eV too shallow (34 to 71% of their depth). HSE06's gaps of GaN and AlN are 8% too narrow, and the other hybrids' 5 to 16% too wide. Oxides' gaps may be further off.", "relaxation_energies": "Missed. 20 were too large by 0.17 eV on average (53% of the measured mean), as an offset and not a factor, and the other hybrids' were larger still. In GaN about 0.07 eV of that comes from how the measured ones are defined. Changes within a host were good to 28%, and those over 0.1 eV had the right sign in 96% of pairs. Ten phonon energies were 37% too low, largely as they leave out the ions beyond the cell.", "light": "Missed. All 16 energies were too low, by 0.45 eV on average (17%; DD-r²SCAN's missed by 12% and HISS's by 11%) and by up to 1.3 in ZnO, though changes over 0.2 eV within a host all had the right sign. Ten widths in GaN were within 11% on average, but their order was unreliable.", "cross_sections": "Missed badly. 30 of 44 got a value. The 16 that release under three times their relaxation energy were off by a median factor of 10, and by up to 10⁵. The other 14 were off by a median factor of about 6,000, and by up to 10¹⁰ or more, nearly all too low, as were all 7 at attractive centres.", "barriers": "Missed. The cross-sections' own had a value for only 11, which missed by 0.02 eV on average, or as much as their size. Of the 16 classical barriers on the curves, 8 were under 0.1 eV, and the rest were 0.12 to 2.3 eV. So a high barrier or a small cross-section here doesn't show that the real capture is slow."}, "known_error": "A random sample, of 69 levels of 25 defects, was repeated in HSE06 in a cell about twice as large, at one k-point. In gaps over 2 eV the levels moved by 0.3% of the gap on average, the relaxation energies by 1.5% of their mean and the barriers by 5% of theirs. In narrower gaps those were 1.3%, 7% and 27%, the last mostly in a few cases. Cross-sections typically moved under twofold, but at worst by over 10⁵ (in Ge). By the later, fuller set of those repeats, about one in nine distances between the minima, and one in seven Huang–Rhys factors, moved by 10% or more. Searching 26 crossings in all coordinates changed their barriers by about 20% of their mean, and lowered 5 by over 0.1 eV. In a small cell, VASP's HSE06 repeated 172 sums of the two relaxation energies to 0.3% of their mean in the wider gaps, and to 0.5% in the narrower. In one more it ended in another electronic state, and was 55% higher. A barrier that rests on an extended curve is rough. Searching 61 defects again, with three times the random moves, found a lower state at 7 of their 183 stable charges (4%).", "definitions": "Q is the mass-weighted distance along the straight line from the higher charge's minimum (x = 0) to the lower's (x = 1). A charge's relaxation energy is its energy at the other's structure above its own minimum. Its phonon energy is from the cell's curvature along Q about that minimum, and its Huang–Rhys factor counts the phonons in its relaxation. A barrier on the curves is the least classical energy at which the two states meet, with the carrier at its band's edge. Tunnelling or a crossing off the line can make a real activation energy far lower, and a repulsive centre's field adds to it. Marcus's is (released − λ)²/4λ, for the mean relaxation energy λ, where the two are within twofold. A capture is inverted if it releases more than the final charge's relaxation energy. Light's energies are vertical ones, between the level and that band's edge. They're given where they lie in the gap and both charges keep the carrier on the defect, and don't show that it glows. A width is at half height, for a Gaussian. It takes one vibration along the line for all those in the cell, and so is narrower than they would give wherever soft and stiff ones both take part. A cross-section is for direct capture by many phonons alone, into one final structure, and is the coefficient over √(3kT/m), with the density-of-states mass. It leaves out capture through excited or hydrogen-like states, other vibrations, Auger capture and light, so a real one can be far larger. The carrier is taken to be in its band, though many oxides trap holes by themselves. A host's atom between the sites, with an empty site beside it, has sometimes just swung aside by about 1 Å, with its bonds whole. A small v is a vacancy.", "notes_with_values_in_HSE06_unless_they_name_another_method": ["Some of these results are doubtful; see the notes after them."], "band_gap_eV": {"HSE06": 3.21, "DD-r²SCAN": 3.69, "HISS": 4.06, "r²SCAN": 2.36}, "level_above_valence_band_eV": {"HSE06": 2.5, "DD-r²SCAN": 2.55, "HISS": 2.69, "r²SCAN": 1.98}, "distance_between_the_minima_u½Å": {"HSE06": 2.27, "DD-r²SCAN": 2.31, "HISS": 3.9, "r²SCAN": 2.01}, "longest_move_of_an_atom_Å": {"HSE06": 0.19, "DD-r²SCAN": 0.18, "HISS": 0.45, "r²SCAN": 0.16}, "part_of_each_relaxation_energy_from_ions_beyond_the_cell_eV": 0.14, "states": [{"charge": -1, "net_spin_μB": 0, "structure_in_HSE06": "One As lies 0.89 Å from a 4-fold site of N, with 4 Ga at 2.43 to 3.08 Å and 3 N at 2.48 to 2.49 Å. A 4-fold site of Ga is empty, 1.06 Å from the As.", "relaxation_energy_eV": {"HSE06": 0.57, "DD-r²SCAN": 0.56, "HISS": 0.73, "r²SCAN": 0.47}, "phonon_energy_meV": {"HSE06": 28, "DD-r²SCAN": 27, "HISS": 31, "r²SCAN": 27}, "Huang_Rhys_factor": {"HSE06": 17.0, "DD-r²SCAN": 17.0, "HISS": 20.0, "r²SCAN": 14.0}}, {"charge": -2, "net_spin_μB": 1, "structure_in_HSE06": "One As lies 0.72 Å from a 4-fold site of N, with 3 Ga at 2.36 to 2.37 Å and 3 N at 2.75 to 2.78 Å. A 4-fold site of Ga is empty, 1.22 Å from the As.", "relaxation_energy_eV": {"HSE06": 0.65, "DD-r²SCAN": 0.65, "HISS": 1.17, "r²SCAN": 0.54}, "phonon_energy_meV": {"HSE06": 28, "DD-r²SCAN": 27, "HISS": 25, "r²SCAN": 28}, "Huang_Rhys_factor": {"HSE06": 20.0, "DD-r²SCAN": 20.0, "HISS": 43.0, "r²SCAN": 16.0}}], "electron_capture": {"reaction": "As_N–v_Ga(-1) + e⁻ → As_N–v_Ga(-2)", "centre": "repulsive", "energy_released_eV": {"HSE06": 0.71, "DD-r²SCAN": 1.14, "HISS": 1.36, "r²SCAN": 0.39}, "barrier_on_the_curves_eV": {"HSE06": 0.0, "DD-r²SCAN": 0.08, "HISS": 0.01, "r²SCAN": 0.01}, "Marcus's_barrier_eV": {"HSE06": 0.0, "DD-r²SCAN": 0.12, "HISS": 0.05, "r²SCAN": 0.01}, "emitted_light_eV": {"HSE06": 0.06, "DD-r²SCAN": 0.49, "HISS": 0.2}, "absorbed_light_that_frees_the_carrier_eV": {"HSE06": 1.29, "DD-r²SCAN": 1.69, "HISS": 2.09, "r²SCAN": 0.86}, "direct_multiphonon_cross_section_at_300_K_cm²": {"HSE06": 7.6e-18, "DD-r²SCAN": 1.2e-18, "r²SCAN": 3.9e-18}, "its_range_among_the_hybrids_in_decades": 0.8, "in_HSE06": {"coupling_eV_per_u½Å": 0.0059, "coupling_taken_at": "As_N–v_Ga(-2)", "Sommerfeld_factor_at_300_K": 0.034, "coefficient_at_300_K_cm³_per_s": 2e-10, "cross_section_cm²": {"150 K": 3.4e-18, "450 K": 9.9e-18}, "its_activation_energy_near_300_K_eV": 0.02}}, "hole_capture": {"reaction": "As_N–v_Ga(-2) + h⁺ → As_N–v_Ga(-1)", "centre": "attractive", "energy_released_eV": {"HSE06": 2.5, "DD-r²SCAN": 2.55, "HISS": 2.69, "r²SCAN": 1.98}, "barrier_on_the_curves_eV": {"HSE06": "over 2.5", "DD-r²SCAN": "over 2.5", "HISS": "not found, as the level stops moving"}, "Marcus's_barrier_eV": {"HSE06": 1.45, "DD-r²SCAN": 1.58, "HISS": 0.81, "r²SCAN": 1.06}, "emitted_light_eV": {"HSE06": 1.93, "DD-r²SCAN": 2.0, "HISS": 1.97, "r²SCAN": 1.5}, "its_width_at_0_K_eV": {"HSE06": 0.36, "DD-r²SCAN": 0.35, "HISS": 0.32, "r²SCAN": 0.34}, "absorbed_light_that_frees_the_carrier_eV": {"HSE06": 3.15, "DD-r²SCAN": 3.2, "HISS": 3.86}, "doubts_on_the_cross_section": "In HSE06 the capture releases over three times its relaxation energy, where one vibration gives far too little, and other routes usually take over. An attractive centre often captures much faster through its hydrogen-like states.", "direct_multiphonon_cross_section_at_300_K_cm²": {"HSE06": "under 1e-24", "DD-r²SCAN": "under 1e-24", "r²SCAN": 1.2e-23}, "in_HSE06": {"coupling_eV_per_u½Å": 0.012, "coupling_taken_at": "As_N–v_Ga(-1)", "Sommerfeld_factor_at_300_K": 23.0}}, "agreement_between_methods": {"the_level_lies": {"in the gap's upper half": "HSE06, DD-r²SCAN, HISS and r²SCAN"}, "the_lower_barrier_on_the_curves_is": {"the electron's": "HSE06, DD-r²SCAN and r²SCAN"}, "the_electron's_capture_is": {"inverted": "HSE06, DD-r²SCAN and HISS", "not inverted": "r²SCAN"}, "the_hole's_capture_is": {"inverted": "HSE06, DD-r²SCAN, HISS and r²SCAN"}, "range_of_λ_among_the_hybrids_as_percent_of_its_mean": 48}, "atoms_in_HSE06": {"orbital_that_takes_the_carrier": "By Löwdin's projections at x = 0.5 and one k-point, which can make like atoms differ, it has 33% on As1 (mostly p), 11% on N1 (mostly p), 11% on N3 (mostly p) and 10% on N2 (mostly p), and 3% on the half of the atoms that is furthest from the defect.", "bonds_and_near_distances_that_change_most_Å_from_-1_to_-2": ["N3–As1 2.478 → 2.778", "N1–As1 2.487 → 2.765", "N3–N1 3.227 → 3.486", "Ga3–As1 2.442 → 2.365", "Ga2–As1 2.434 → 2.360", "Ga1–As1 2.430 → 2.359", "Ga4–N1 1.926 → 1.870", "N2–Ga5 1.922 → 1.871", "N3–Ga6 1.919 → 1.869"], "shortest_distances_between_a_vacancy's_neighbours_Å": ["N–As 2.49 → 2.75 (3.18 in the perfect crystal)", "N–As 2.49 → 2.77 (3.18 in the perfect crystal)", "N–As 2.48 → 2.78 (3.18 in the perfect crystal)", "N–N 3.22 → 3.46 (3.18 in the perfect crystal)", "N–N 3.23 → 3.48 (3.18 in the perfect crystal)", "N–N 3.23 → 3.49 (3.18 in the perfect crystal)"], "columns": "atom | place at x = 0, in Å from the defect's middle | move to x = 1, in Å | moments at x = 0 and 1, in μB | Bader charges likewise", "nearest_atoms": ["As1 | -0.43 -0.25 -0.17 | -0.13 -0.07 -0.06 | 0.00 0.34 | -0.19 -0.50", "N1 | 1.99 -0.71 -0.51 | 0.16 -0.05 -0.03 | 0.00 0.11 | -1.55 -1.62", "N2 | 0.39 2.08 -0.51 | 0.03 0.15 -0.03 | 0.00 0.11 | -1.56 -1.62", "N3 | 0.37 0.21 2.13 | 0.04 0.02 0.18 | 0.00 0.10 | -1.55 -1.62", "Ga1 | -1.03 -2.56 0.28 | -0.05 -0.01 -0.03 | 0.00 0.05 | 1.42 1.40", "Ga2 | -2.74 0.39 0.28 | -0.04 -0.04 -0.03 | 0.00 0.05 | 1.43 1.41", "Ga3 | -1.03 -0.59 -2.52 | -0.05 -0.02 -0.01 | 0.00 0.04 | 1.43 1.41", "Ga4 | 3.53 0.23 0.16 | 0.04 0.00 0.00 | 0.00 0.01 | 1.68 1.68", "Ga5 | 1.97 2.94 0.16 | 0.02 0.03 0.00 | 0.00 0.01 | 1.68 1.68", "Ga6 | 0.41 2.04 2.71 | 0.01 0.01 0.03 | 0.00 0.01 | 1.68 1.69"]}, "curves_in_HSE06": {"columns": "x | Q in u½Å | the cell's energy in eV above its own minimum, of As_N–v_Ga(-1) | of As_N–v_Ga(-2). Brackets mark a point that the curve leaves out, as one charge's electrons are changing their state there or before it, and a dash one that wasn't obtained.", "points": ["-2.00 | -4.55 | 2.664 | –", "-1.55 | -3.52 | 1.442 | (3.303)", "-1.07 | -2.43 | 0.630 | 2.274", "-0.55 | -1.25 | 0.156 | 1.255", "0.00 | 0.00 | 0.000 | 0.507", "0.25 | 0.57 | 0.029 | 0.281", "0.50 | 1.14 | 0.113 | 0.123", "0.75 | 1.70 | 0.248 | 0.030", "1.00 | 2.27 | 0.430 | 0.000", "1.53 | 3.48 | 0.967 | 0.133", "2.14 | 4.87 | 1.797 | 0.586", "2.79 | 6.33 | 2.908 | 1.386", "3.49 | 7.92 | 4.361 | 2.588"]}, "host_crystal": {"primitive_cell_Å": ["3.1839 0.0000 0.0000", "-1.5920 2.7574 0.0000", "0.0000 0.0000 5.1846"], "supercell_matrix": [[3, -1, 1], [-2, -3, 2], [1, -2, -2]], "nearest_image_Å": 12.6, "means_over_directions_in_r²SCAN": {"optical_permittivity": 5.43, "static_permittivity": 9.95, "mean_longitudinal_optical_phonon_meV": 91}, "masses_of_one_band_and_valley_in_HSE06": {"electron": {"density_of_states": 0.2, "harmonic_mean": 0.2}, "hole": {"density_of_states": 1.4, "harmonic_mean": 0.51}}}, "notes_on_the_results": {"notes_with_values_in_HSE06_unless_they_name_another_method": ["The search for starts, in HSE06 or r²SCAN, met a state well under its own lowest As_N–v_Ga(-1), at this charge or another, in which the host had rearranged further or another defect had formed. That state wasn't taken as a start.", "At the other charge's structure As_N–v_Ga(-1) has a lower electronic state than the one whose values are given: by 0.07 eV in DD-r²SCAN (net spin 0 μB) and 0.08 eV in HISS (net spin 0 μB).", "In HISS an atom ended over 0.25 Å from its start, so the values are for another structure than HSE06's.", "In HISS the level stops moving along the line before it reaches the valence band. An excited state, which an extended curve may follow, or other motions could still take it there, so this doesn't show that holes are captured slowly."]}, "run_times": ["HSE06 relaxation and search for lower electronic states in our DFT code, 3 runs (155 atoms): 22 to 27 s each on one H200.", "HSE06 in our DFT code: both charges' relaxations, the points of both curves, and the searches for lower electronic states (155 atoms): 196 s on one H200.", "HSE06 relaxation of the perfect supercell, and band edges in the primitive cell, in our DFT code (156 atoms): 19 s on one H200.", "HSE06 electron–phonon couplings with the band edges in our DFT code (155 atoms): 112 s on one H200.", "DD-r²SCAN in our DFT code: both charges' relaxations, the points of both curves, and the searches for lower electronic states (155 atoms): 346 s on one H200.", "DD-r²SCAN relaxation of the perfect supercell, and band edges in the primitive cell, in our DFT code (156 atoms): 17 s on one H200.", "HISS in our DFT code: both charges' relaxations, the points of both curves, and the searches for lower electronic states (155 atoms): 254 s on one H200.", "HISS relaxation of the perfect supercell, and band edges in the primitive cell, in our DFT code (156 atoms): 28 s on one H200.", "r²SCAN in our DFT code: both charges' relaxations, the points of both curves, and the searches for lower electronic states (155 atoms): 572 s on 32 vCPUs (AMD EPYC).", "r²SCAN relaxation of the perfect supercell, and band edges in the primitive cell, in our DFT code (156 atoms): 12 s on one H200."]}